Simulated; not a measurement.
{"formula": "Ag4Au3Sn2", "space_group": "C2/m", "property": "optical response and colour of a metal", "method": {"name": "r²SCAN", "program": "dft", "known_error": "In our tests on 21 metals, its reflectance near 633 nm missed the measured one by 4 percentage points in the median, but by 19 to 28 in copper, TiN and AuAl₂, and in an earlier test by 38 in VN."}, "notes": ["The spectrum is that of independent particles, without local fields or spin–orbit coupling. The free electrons' damping isn't calculated, but taken as 0.1 eV. The transitions between bands are smeared by 0.1 eV, and their lifetimes, which would smooth peaks and dips, are left out.", "A reflectance is a flat surface's at normal incidence, and the colour is that of its mirror reflection in daylight. They and ε are means over polarisations. The film is free-standing and has that mean ε, and the sunlight is AM1.5G. The sphere is far smaller than the wavelength, and a value for a range is a mean over photon energy.", "r²SCAN puts the filled d bands of Ag and Au too high, so any transitions from them begin too low, in a true metal by some tenths of an eV.", "The lowest plasmon is taken as the first energy at which ε₁ rises through zero with an ε₂ under 2, or under 5 if that zero is sharp."], "structure": {"cell": {"a": 9.656, "b": 4.216, "c": 8.939, "beta": 112.28}, "sites": [["Ag", "4i", 0.005, 0, 0.6661], ["Ag", "4i", 0.3307, 0, 0.1105], ["Au", "2a", 0, 0, 0], ["Au", "4i", 0.3366, 0, 0.4454], ["Sn", "4i", 0.3355, 0, 0.7728]], "relaxed_in": "r²SCAN", "starting_structure": "a calculated one from the Alexandria database"}, "values": {"unscreened_plasma_energy_of_free_electrons_eV": 6.68, "least_unscreened_plasma_energy_over_polarisations_eV": 5.97, "polarisation_of_plasmon_and_onset": "in the direction in which the crystal conducts best", "lowest_plasmon_eV": null, "interband_onset_eV": null, "reflectance_percent": {"450 nm": 67, "550 nm": 74, "633 nm": 77, "650 nm": 77}, "permittivity_at_633_nm": {"ε1": -19, "ε2": 14}, "interband_ε2": {"0.5 eV": 108, "0.75 eV": 69, "1 eV": 41, "1.25 eV": 28, "1.5 eV": 22, "2 eV": 13, "3 eV": 7.3, "5 eV": 4.2}, "plasmonic_quality_−ε1/ε2_at_633_nm": 1.3, "colour_CIELAB": {"L*": 89, "a*": 0, "b*": 6, "C*": 6}, "sunlight_absorbed_by_an_opaque_piece_percent": 22, "daylight_through_a_10_nm_film_percent": 28, "width_of_hyperbolic_range_eV": 0.0, "absorption_of_a_small_sphere_in_water_um2_per_um3": {"400 to 700 nm": 17, "700 to 1350 nm": 2.5}, "mean_interband_ε2_from_800_to_2500_nm": 49}, "ground_state": {"method": "r²SCAN", "program": "dft", "energy_above_hull_meV_per_atom": 63, "magnetic_order": "none"}, "notes_on_the_results": {"notes": ["The free electrons' plasma energy is 6.68 eV (7.3 nearly perpendicular to the ab plane, 6.7 along b and 6.0 at 4° from a). The plasmon is given for light polarised in the direction in which the crystal conducts best. That polarisation's ε₁ first rises through zero at 8.70 eV, but with an ε₂ of 2.4 that is too damped to count as a plasmon. With such a loss a zero counts only if its width is under a fifth of its energy, and this one's width is more than that energy. That polarisation has no plasmon up to 22 eV.", "For light polarised in the direction in which the crystal conducts best, the ε₂ of the transitions between bands is already over 1 at 0.3 eV, the lowest energy that is looked at, so no onset is given.", "At 633 nm, by axis, ε is −24 + 14i nearly perpendicular to the ab plane, −18 + 14i along b and −14 + 16i at 8° from a. Depending on the polarisation, the reflectance runs from 71 to 82%, a contrast of 11 points.", "The absorption of a small sphere of it in water has no strong, clear peak between 0.5 and 5 eV, but rises to 103 μm² per μm³ by 5 eV. The sphere's plasmon needs ε₁ near −3.5 and a small ε₂."]}, "run_times": {"this_property": ["r²SCAN single point with independent-particle optics (9 atoms, 400 k-points, 200-point k-mesh for the optics, 132 bands, k·p interpolation between the k-points): 2.1 min on 4 vCPUs (AMD EPYC)."]}}